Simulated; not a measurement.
{"formula": "CuNiSbS3", "space_group": "P2_12_12_1", "property": "doping limits", "method": {"name": "r²SCAN supercells of the charged native defects, at one k-point, corrected for their size, and set against HSE06's band edges", "program": "VASP 6.6.1, with our DFT code for the band edges and the permittivity, and pydefect 0.10.1 for the correction", "known_error": "Where two crystals' limits differed by 0.75 eV or more, the one with the lower value had reached the higher measured carrier density in 26 of 26 p-type pairs, mostly against three oxides, and 36 of 47 n-type ones, and in wide gaps the limits can be too hopeful by 0.7 eV or more."}, "notes": ["A limit is the Fermi level at which the first of these native defects costs nothing, and says nothing of whether a dopant dissolves or is shallow.", "The remaining notes are on the crystal's structure and ground state.", "r²SCAN puts Cu's and Ag's filled d levels too high, so such a compound's gap is typically 0.6 to 1.1 eV too narrow, and can close."], "values": {"host_band_gap_eV": 1.42, "p_type_limit_above_valence_band_eV": 0.28, "n_type_limit_below_conduction_band_eV": 0.07, "growth_for_these_limits": "the best for each doping"}, "structure": {"cell": {"a": 4.907, "b": 7.44, "c": 12.326}, "sites": [["Cu", "4a", 0.0201, 0.1209, 0.4366], ["Ni", "4a", 0.0081, 0.6291, 0.7488], ["Sb", "4a", 0.0458, 0.1275, 0.1331], ["S", "4a", 0.2146, 0.1253, 0.9094], ["S", "4a", 0.223, 0.6296, 0.9075], ["S", "4a", 0.2191, 0.3768, 0.7045]], "relaxed_in": "r²SCAN", "starting_structure": "a calculated one from the Materials Project"}, "ground_state": {"method": "r²SCAN", "program": "our DFT code", "energy_above_hull_meV_per_atom": 0, "magnetic_order": "none"}, "notes_on_the_results": {"notes": ["The limits are from vacancies of Cu, Ni, Sb and S; interstitial Cu, Ni, Sb and S; the antisites S on Cu, S on Ni, S on Sb, Cu on S, Ni on S, Ni on Cu, Sb on Cu, Sb on Ni, Cu on Ni, Cu on Sb, Ni on Sb and Sb on S. Net charges are in brackets, with any spin. With its electrons paired, each is taken at its usual charges, or, if it has none, at growing charges of both signs, up to one that is too great for it, and beyond 4 only as far as its ions' full charges lead. Unpaired electrons are tried where one of those states has a level for them. A listed state needn't be the defect's stable one anywhere in the gap, and at a high charge may include carriers that the host traps beside it. High spins are tried on an added Ni atom, but seldom on those around a defect. The supercell has 96 atoms, and its images lie 12.3 Å apart. There, at one mean-value k-point, away from Γ, VASP relaxed 138 defect structures with PBEsol, and then, with r²SCAN, each defect's best at each charge that it held. A relaxation stops, often at its first step in the second functional, once it is predicted to gain under 4 meV more in the first or 8 meV in the second, and that gain is counted. One that runs out of steps may have up to 50 meV left. The size correction (after Kumagai and Oba) uses a static permittivity of 22 to 29 by axis, from our DFT code's perturbation theory with r²SCAN. That functional gives this crystal a direct gap of only 0.50 eV, so the permittivity is a rough one, from a coarse k-mesh that avoids the points of high symmetry.", "Aligned by the mean electrostatic potential, HSE06's valence-band top lies 0.59 eV below r²SCAN's, and its conduction-band bottom 0.35 eV above r²SCAN's, whose gap is 0.48 eV with the supercell's settings. These values leave out spin–orbit coupling, which narrows the ground state's gap by 0.02 eV. The chemical potentials are bounded by the crystal's competing phases, calculated in our DFT code with r²SCAN at 0 K. Any lower form of its own formula is ignored.", "p-type limit: 0.28 eV, counted from the valence-band top into the gap. With the Fermi level there, Ni on Cu (+, spin 1) costs nothing. By HSE06's edges that is too near the edge to tell whether p-type doping is hindered. This is in the growth that favours p-type doping most, with chemical potentials, counted from the elements at 0 K, of −0.38 eV for Cu, −0.63 eV for Ni, −0.20 eV for Sb and −0.37 eV for S, in equilibrium with solid Ni₃S₄ from the Materials Project, solid Sb₂S₃ from the Materials Project and solid Cu₉Sb₄S₁₂ (structure by analogy). The limit depends on how stable solid Cu₉Sb₄S₁₂ really is, for which only a predicted structure was used.", "In that growth, with the Fermi level at the valence-band top, the formation energies, in the order in which the donors would pin it, are −0.28 eV for Ni on Cu (+, spin 1), 0.38 eV for Sb on Cu (2+), 0.45 eV for Sb on Ni (+), 2.00 eV for interstitial Sb (3+), 0.86 eV for interstitial Ni (+, spin 1/2), 1.89 eV for interstitial Sb (2+, spin 1/2), 0.95 eV for interstitial Cu (+), 1.93 eV for the S vacancy (2+), 1.11 eV for the S vacancy (+, spin 1/2), 1.31 eV for Cu on S (+), 3.32 eV for Ni on S (2+), 2.51 eV for interstitial Sb (+), 2.52 eV for Ni on S (+, spin 1/2), 2.64 eV for S on Sb (+) and 3.21 eV for S on Cu (+). Where a defect costs more at a greater charge, by these energies it never takes that charge with the Fermi level in the gap. Ni on Cu (+, spin 1) has 4 S at 2.23 to 2.27 Å, where Cu had 4 S at 2.27 Å.", "n-type limit: 0.07 eV, counted from the conduction-band bottom into the gap. With the Fermi level there, the Cu vacancy (−) costs nothing. By HSE06's edges that is too near the edge to tell whether n-type doping is hindered. This is in the growth that favours n-type doping most, with chemical potentials, counted from the elements at 0 K, of −0.23 eV for Cu, −0.45 eV for Ni, −0.08 eV for Sb and −0.52 eV for S, in equilibrium with solid Cu₉Sb₄S₁₂ (structure by analogy), solid NiSbS from the Materials Project and solid NiS. The limit depends on how stable solid Cu₉Sb₄S₁₂ really is, for which only a predicted structure was used.", "In that growth, with the Fermi level at the conduction-band bottom, the formation energies, in the order in which the acceptors would pin it, are −0.07 eV for the Cu vacancy (−), −0.02 eV for the Ni vacancy (2−), −0.01 eV for Cu on Sb (2−), 0.02 eV for Cu on Ni (−), 0.27 eV for the Sb vacancy (3−), 0.23 eV for Ni on Sb (−, spin 1), 0.49 eV for the S vacancy (2−), 0.58 eV for the Sb vacancy (2−, spin 1/2), 0.50 eV for Cu on Sb (−, spin 1/2), 0.63 eV for Sb on S (−), 1.95 eV for Ni on S (2−), 2.24 eV for interstitial S (2−), 1.19 eV for the Ni vacancy (−, spin 1/2), 1.48 eV for Ni on S (−, spin 1/2), 2.07 eV for Cu on S (−), 2.40 eV for the Sb vacancy (−) and 2.61 eV for interstitial S (−, spin 1/2). Where a defect costs more at a greater charge, by these energies it never takes that charge with the Fermi level in the gap. Around the Cu vacancy (−), its 4 nearest S (at first 2.27 Å away) move about 0.05 Å inwards.", "Interstitial Ni (2+), interstitial Sb (5+), interstitial Sb (4+), S on Cu (3+), S on Cu (2+), S on Ni (2+), S on Ni (+), Cu on S (3+), Cu on S (2+), Ni on S (4+), Ni on S (3+), Ni on Cu (2+), Sb on Cu (4+), Sb on Cu (3+), Sb on Ni (3+) and Sb on Ni (2+) are left out, since each doesn't hold that charge here, and takes electrons from the valence band or from distant atoms. S on Ni (2−), S on Ni (−), Cu on S (3−), Cu on S (2−), Ni on S (4−) and Ni on S (3−) are left out, since each doesn't hold that charge here, and gives electrons to the conduction band or to distant atoms. Whether a defect holds a charge was tested only in PBEsol or r²SCAN, so a state that is left out might be held with the Fermi level between r²SCAN's band edge and HSE06's. Both limits lie beyond r²SCAN's own band edges, so such a state could pin the Fermi level sooner. A hole or an electron in a wide orbital that is made of a band's own states is taken to move with that band's edge from r²SCAN to HSE06. The formation energies above include that change, which is 1.19 eV for the S vacancy (2+), 1.19 eV for interstitial Sb (3+), 0.59 eV for interstitial Sb (2+, spin 1/2), 1.19 eV for S on Cu (+), 1.19 eV for S on Sb (+), 1.19 eV for Ni on S (2+), 0.59 eV for the Ni vacancy (−, spin 1/2), 1.19 eV for the Sb vacancy (−), 0.69 eV for Cu on S (−) and 0.69 eV for Ni on S (2−)."]}, "run_times": {"this_property": ["Our DFT code, r²SCAN single point (24 atoms, 24 k-points): 29 s on 4 vCPUs (AMD EPYC).", "Our DFT code, HSE06 single point with band energies (24 atoms, 54 k-points, bands at 5 k-points): 7.3 min on 32 vCPUs (AMD EPYC).", "Our DFT code, r²SCAN single point with band energies (24 atoms, 48 k-points, bands at 4 k-points): 46 s on 4 vCPUs (AMD EPYC).", "Our DFT code, r²SCAN DFPT permittivity and Born charges with their ground state (24 atoms, 30 k-points): 20 min on 16 vCPUs (AMD EPYC).", "Our DFT code, r²SCAN DFPT Γ-point phonons with their ground state (24 atoms, 30 k-points): 3.2 h on 16 vCPUs (AMD EPYC).", "pydefect, finite-size charge corrections, 173 runs: 2 to 4 s each on 4 vCPUs, summing to 7.8 min.", "Its runs, timed or not, include those on the perfect crystal, and any on an element, but not those behind its hull of competing phases."]}}